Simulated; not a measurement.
{"formula": "MnFeF5", "space_group": "C2/c", "property": "refractive index and optical absorption", "method": {"name": "r²SCAN+U by independent particles, moved to HSE06's gap, without excitons, local fields, phonons or spin–orbit coupling", "program": "dft", "known_error": "We have no test on magnets, and in our tests on 54 other crystals with direct gaps over 1.2 eV, it missed the refractive index measured below the gap by 3% on average."}, "notes": ["In a magnet one shift for all transitions is crude, and those within an ion's own shell, which colour many such crystals, are missing.", "The onsets share the error of HSE06's gap. In our tests on 44 magnetic insulators of 3d metals, HSE06 missed the measured gap, mostly an edge of absorption, by 0.7 eV on average, and was usually too wide.", "The remaining notes are on the crystal's structure and ground state.", "A non-collinear magnetic order, of which none was calculated, may be lower.", "In our tests on five chlorides and bromides, the gap in r²SCAN with a U was up to 1.5 eV too narrow. We have tested no fluoride, whose gap may be several eV too narrow.", "r²SCAN+U can choose the wrong magnetic order, or give one to a crystal that really has none."], "structure": {"cell": {"a": 8.672, "b": 6.299, "c": 7.5, "beta": 115.89}, "sites": [["Mn", "4e", 0, 0.4653, 0.25], ["Fe", "4a", 0, 0, 0], ["F", "4e", 0, 0.1034, 0.25], ["F", "8f", 0.0216, 0.2998, 0.9613], ["F", "8f", 0.242, 0.0367, 0.6308]], "relaxed_in": "r²SCAN+U (U = 1.7 eV on Mn and 2.5 eV on Fe)", "starting_structure": "a calculated one from the Alexandria database"}, "values": {"refractive_index_at_long_wavelengths": 1.61, "electronic_permittivity": 2.6, "refractive_index_at_589_nm": 1.68, "refractive_index_at_589_nm_by_polarisation": {"along c": 1.56, "along b": 1.7, "perpendicular to the bc plane": 1.76}, "birefringence_at_long_wavelengths": 0.155, "birefringence_at_589_nm": 0.196, "abbe_number": null, "onset_of_direct_absorption_at_1_per_μm_eV": 2.79, "onset_above_band_gap_eV": 0.1, "onset_of_direct_absorption_at_10_per_μm_eV": 4.16, "direct_absorption_at_589_nm_per_μm": 0, "efficiency_of_an_ideal_solar_cell_0.5_μm_thick_by_direct_absorption_percent": 7.1}, "ground_state": {"method": "r²SCAN+U", "program": "dft", "energy_above_hull_meV_per_atom": 17, "magnetic_order": "ferrimagnetic"}, "notes_on_the_results": {"notes": ["Every transition is moved up by 1.00 eV, which makes the least direct gap 2.73 eV, as in HSE06. The band gap in HSE06 is 2.69 eV, and without phonons nothing is absorbed between the two.", "The transition across r²SCAN+U's least direct gap, at Γ, is weak: its Kane energy 2|p|²/m is 0.09 eV, as a mean over polarisations. That is summed over the 2 transitions within about 0.03 eV of the lowest. No transition at that point up to 3.0 eV higher has a mean Kane energy of 1 eV.", "Some polarisation reaches 1 per μm at 2.77 eV, and at 2.85 eV all of them do, a spread of 0.08 eV. The first polarisation lies along b and the last at 30° from a, 90° apart.", "Up to 10 eV, the mean ε₂, smoothed, has 5 peaks, of which the lowest in energy and the most prominent are 0.67 at 3.1 eV, 3.1 at 4.4 eV, 1.1 at 6.3 eV and 0.72 at 7.8 eV.", "The mean index rises by 0.0763 from 656 to 486 nm, for an Abbe number of 8.9, which doesn't count, since the crystal absorbs at or near those wavelengths.", "Sunlight (AM1.5G) offers 4.0 mA/cm² above the band gap of 2.69 eV, of which a film 500 nm thick on a mirror, with no reflection at its front, absorbs 3.2. With only the radiative loss of a perfect absorber with that gap, a film's efficiency would be 7.1%."]}, "run_times": {"this_property": ["HSE06 single point with band energies (14 atoms, 45 k-points, bands at 6 k-points, spin-polarised): 46 s on 16 vCPUs (AMD EPYC).", "r²SCAN+U single point with independent-particle optics, 2 runs (14 atoms, 288 k-points, spin-polarised): 37 s (1 k-point for the optics, 41 empty bands) and 13 min (61 empty bands) on 16 vCPUs (AMD EPYC).", "Together these used 3.8 vCPU-hours."]}}